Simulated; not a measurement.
{"formula": "SnP7", "space_group": "P2_1/c", "property": "refractive index and optical absorption", "method": {"name": "r²SCAN by independent particles, moved to HSE06's gap, without excitons, local fields, phonons or spin–orbit coupling", "program": "dft", "known_error": "In our tests on 54 crystals with direct gaps over 1.2 eV, it missed the refractive index measured below the gap by 3% on average, while Abbe numbers were about a quarter too high, and absorption near the edge was often only half the measured."}, "notes": ["The onsets share the error of HSE06's gap. In our tests on 150 semiconductors to which it gave 1 to 4 eV, HSE06 missed the measured gap by 0.3 eV on average, and was up to about 1 eV too narrow in ionic ones.", "Coordinates of k are in the reciprocal axes of the conventional cell."], "caution": "Some of these results are doubtful; see the notes after them.", "values": {"refractive_index_at_long_wavelengths": 3.5, "electronic_permittivity": 12.2, "refractive_index_at_589_nm": 4.22, "refractive_index_at_589_nm_by_polarisation": {"at 20° from a": 4.0, "along b": 4.38, "at 53° from c": 4.36}, "birefringence_at_long_wavelengths": 0.207, "birefringence_at_589_nm": 0.378, "abbe_number": null, "onset_of_direct_absorption_at_1_per_μm_eV": 1.6, "onset_above_band_gap_eV": 0.58, "onset_of_direct_absorption_at_10_per_μm_eV": 1.84, "direct_absorption_at_589_nm_per_μm": 14, "efficiency_of_an_ideal_solar_cell_0.5_μm_thick_by_direct_absorption_percent": 18.4}, "structure": {"cell": {"a": 9.748, "b": 6.763, "c": 12.734, "beta": 122.23}, "sites": [["Sn", "4e", 0.1815, 0.031, 0.4214], ["P", "4e", 0.0414, 0.0901, 0.8202], ["P", "4e", 0.0532, 0.0876, 0.0866], ["P", "4e", 0.2673, 0.5813, 0.4038], ["P", "4e", 0.2932, 0.5581, 0.6882], ["P", "4e", 0.3619, 0.0701, 0.801], ["P", "4e", 0.3988, 0.0803, 0.0878], ["P", "4e", 0.4052, 0.1147, 0.3617]], "relaxed_in": "r²SCAN", "starting_structure": "a guess, made by putting other elements into another crystal's structure, and relaxing or resizing it with learned potentials"}, "ground_state": {"method": "r²SCAN", "program": "dft", "energy_above_hull_meV_per_atom": 13, "magnetic_order": "none"}, "notes_on_the_results": {"notes": ["Every transition is moved up by 0.33 eV, which makes the least direct gap 1.39 eV, as in HSE06. The band gap in HSE06 is 1.02 eV, and without phonons nothing is absorbed between the two.", "The transition across r²SCAN's least direct gap, at a point near k = (0.13, 0, 0.04), is weak: its Kane energy 2|p|²/m is 0.21 eV, as a mean over polarisations. The first transition at that point whose mean Kane energy is 1 eV or more lies 0.57 eV higher.", "Some polarisation reaches 1 per μm at 1.48 eV, and at 1.72 eV all of them do, a spread of 0.24 eV. The first polarisation lies along b and the last at 14° from a, 90° apart.", "Up to 8 eV, the mean ε₂, smoothed, has a peak of 15 at 4.4 eV.", "Light of 589 nm lies above the direct gap, so the index there is the real part of a complex one, which we haven't tested and which can change fast with the wavelength. The mean index rises by 0.0682 from 656 to 486 nm, for an Abbe number of 47.1, which doesn't count, since the crystal absorbs at or near those wavelengths.", "Sunlight (AM1.5G) offers 47.0 mA/cm² above the band gap of 1.02 eV, of which a film 500 nm thick on a mirror, with no reflection at its front, absorbs 27.8 by direct transitions. With only the radiative loss of a perfect absorber with that gap, a film's efficiency would be 18.4%. With so indirect a gap a real film also absorbs with a phonon's help, as silicon does, and could be far more efficient.", "The remaining notes are on the crystal's structure and ground state.", "At its size, the gap in r²SCAN is typically 20 to 40% too narrow, by our tests, and can be under half the real one."]}, "run_times": {"this_property": ["HSE06 single point with band energies (32 atoms, 18 k-points, bands at 8 k-points): 50 s on 32 vCPUs (AMD EPYC).", "r²SCAN single point with independent-particle optics, 2 runs (32 atoms, 54 k-points): 25 s (1 k-point for the optics, 46 empty bands) and 16 min (133 empty bands) on 16 vCPUs (AMD EPYC).", "Together these used 4.9 vCPU-hours."]}}